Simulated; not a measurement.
{"formula": "Y3RuI3", "space_group": "P2_1/m", "property": "electric field gradients and quadrupole couplings", "method": {"name": "r²SCAN+rVV10", "program": "dft", "known_error": "In our tests on 74 crystals, 83 quadrupole couplings of various elements lay typically 10% from the measured ones, and within 25% four times in five, though small ones can be far off."}, "notes": ["The gradients are for atoms at rest. Vzz is the tensor's principal value of largest size. A coupling is the size of eQVzz/h, for the isotope's tabulated quadrupole moment Q (Stone, IAEA, INDC(NDS)-0833, 2021). A site's number counts its element's sites in the structure's order.", "Spin–orbit coupling is left out, which can move the gradients at and beside I. In our tests it moved some heavy elements' by next to nothing, and Bi's in Bi₂Se₃ by over half."], "caution": "Some of these results are doubtful; see the notes after them.", "values": {"sites": {"Y1": {"Vzz_1e21_V_per_m2": -5.27, "asymmetry": 0.05}, "Y2": {"Vzz_1e21_V_per_m2": -2.16, "asymmetry": 0.45}, "Y3": {"Vzz_1e21_V_per_m2": 3.36, "asymmetry": 0.64}, "Ru": {"Vzz_1e21_V_per_m2": -13.1, "asymmetry": 0.42, "isotope": "101Ru", "quadrupole_coupling_size_MHz": 145, "highest_NQR_line_MHz": 42.2}, "I1": {"Vzz_1e21_V_per_m2": 10.4, "asymmetry": 0.22, "Vzz_axis": "at 53° to its shortest bond (to Y)", "isotope": "127I", "quadrupole_coupling_size_MHz": 174, "highest_NQR_line_MHz": 51.6}, "I2": {"Vzz_1e21_V_per_m2": -12.4, "asymmetry": 0.89, "Vzz_axis": "at 83° to its shortest bond (to Y)", "isotope": "127I", "quadrupole_coupling_size_MHz": 206, "highest_NQR_line_MHz": 55.6}, "I3": {"Vzz_1e21_V_per_m2": 7.44, "asymmetry": 0.98, "isotope": "127I", "quadrupole_coupling_size_MHz": 124, "highest_NQR_line_MHz": 32.9}}}, "structure": {"cell": {"a": 8.703, "b": 4.197, "c": 12.126, "beta": 94.59}, "sites": [["Y", "2e", 0.1041, 0.25, 0.322], ["Y", "2e", 0.1303, 0.25, 0.873], ["Y", "2e", 0.7348, 0.25, 0.8924], ["Ru", "2e", 0.0564, 0.25, 0.0955], ["I", "2e", 0.1465, 0.25, 0.6068], ["I", "2e", 0.575, 0.25, 0.1356], ["I", "2e", 0.6362, 0.25, 0.629]], "relaxed_in": "r²SCAN+rVV10", "starting_structure": "a calculated one from the Materials Project"}, "ground_state": {"method": "r²SCAN+rVV10", "program": "dft", "energy_above_hull_meV_per_atom": 0, "magnetic_order": "none"}, "notes_on_the_results": {"notes": ["By Löwdin's projections, I1's p orbital along the axis of Vzz holds 1.72 electrons, and the two across it 1.80 each on average; I2's p orbital along the axis of Vzz holds 1.84 electrons, and the two across it 1.76 each on average; I3's p orbital along the axis of Vzz holds 1.74 electrons, and the two across it 1.78 each on average. These counts move charge from anions to cations, so they compare only between sites with like neighbours, and to about 0.03 electron. In our tests an imbalance of under 0.2 electron followed the gradient poorly.", "At Y1, Y2, Y3 and Ru, a coarser mesh of k-points may change the gradient by up to a quarter, or by 0.04 × 10²¹ V/m² where it is small.", "Where the asymmetry is near 1, Vzz's sign and axis say little."]}, "run_times": {"this_property": ["r²SCAN+rVV10 single point with electric field gradients, 2 runs (14 atoms): 21 s (192 k-points) and 38 s (440 k-points) on 16 vCPUs (AMD EPYC).", "r²SCAN+rVV10 single point (14 atoms, 192 k-points): 29 s on 16 vCPUs (AMD EPYC).", "Together these used 23 vCPU-minutes."]}}